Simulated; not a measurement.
{"material": "amorphous SiO₂/largely crystalline HfO₂ with an oxide layer of 75% Mo and 25% Ti", "family": "dipole layers between amorphous silica and largely crystalline hafnia", "design": {"dopant": "Mo", "codopant": "Ti", "share": 25}, "added_cations_1e14_per_cm2": {"Mo": 5.44, "Ti": 1.81}, "method": "Learned potentials made this structure. NEP89 quenched the two films, and PET-MAD relaxed them, and then, with every mass set to 25 u, melted the middle of the stack at 5000 K, held it at 3200 K for 4.5 ps, cooled it to 1400 K in 9 ps and then to 100 K, and relaxed it. r²SCAN at 500 eV (PAW, Γ point, dipole correction) then relaxed it for up to 12 steps, towards 0.12 eV/Å. Atoms tagged 0 stayed where the potentials put them, and those tagged 2 moved as one body. The undoped stacks' and crystalline oxides' values were calculated beforehand in the DFT code, with the same PAW files. A threshold shift is the vacuum step of a blank, which is the same stack with a layer of HfO₂, less this stack's.", "check_against_measurements": "This method missed its check: for six elements, differences between mean shifts were 0.32 V off, where 0.25 was allowed and predicting no change gives 0.44. That supports a large change's direction, and not its size. The other quantities are unchecked. No measured shift was compared for Mo. Measured with Ti alone, in other stacks: about +0.25 V for 1 nm of its oxide (Maeng et al., Applied Physics Letters 96, 082905, 2010).", "limits": "There is no silicon channel, gate metal or fixed charge, and the layer was put at the interface by hand. The potentials have no explicit long-range electrostatics. PET-MAD's energies favour large dipoles more than r²SCAN's do, so it probably exaggerates differences between layers. The slab's free faces can set its gap. The melt's height is fixed by an assumed volume for each oxide, which the added thickness mostly repeats.", "note": "This is one small glass. Its step scatters from glass to glass by 0.6 to 1.2 V, depending on the layer, so only the mean of many is a prediction. A state's shares are as the DFT code divides it among the atoms, and another division would give other shares.", "zero_of_the_shifts": "The blank only adds HfO₂ to HfO₂, which should shift nothing, yet its vacuum step lies 0.26 ± 0.05 V from that of the stack with no layer, for an unknown cause. So the zero of these shifts is unsure by about that much, and those from the blank were mostly more negative than the measured ones.", "threshold_shift_of_all_cells_V": {"mean": -0.298, "standard_error": 0.073, "cells": 119, "mean_from_the_stack_with_no_layer": -0.015}, "r2SCAN": {"vacuum_step_hafnia_less_silica_eV": -1.305, "slab_gap_eV": 2.654, "highest_filled_state_shares": {"O": 0.97, "Si": 0.0, "Hf": 0.0, "Mo": 0.02, "Ti": 0.0}, "lowest_empty_state_shares": {"O": 0.37, "Si": 0.0, "Hf": 0.06, "Mo": 0.57, "Ti": 0.0}, "threshold_shift_V": 0.134, "largest_force_left_eV_per_angstrom": 0.058, "dopants": {"Mo": {"effective_coordination_number": 3.98, "oxygen_bond_angstrom": 1.797, "share_of_its_oxygens_on_Si": 0.12, "share_of_its_oxygens_on_Hf": 0.62}, "Ti": {"effective_coordination_number": 3.95, "oxygen_bond_angstrom": 1.832, "share_of_its_oxygens_on_Si": 0.22, "share_of_its_oxygens_on_Hf": 0.56}}, "Si_O_Si_bridges": 45, "oxygens_on_one_Si": 6, "O_O_bonds": 0}, "structure_from_the_learned_potentials": {"cell_angstrom": [10.5, 10.5, 30.0], "elements": "O O O O O Si Si O O O O O O O Si O O Si O O O Si Si Si Si O O Si O O O Si O Si O O O O O O O Si O O O Si O Si O O Si Si O O Si O Si O O Si Si O O O Si O Si O O Si O Si Hf Hf Hf Hf Hf O O O O Hf O O Hf O Hf Hf Hf O O O O Hf O Hf O O O O O O O O O O O O O O O Hf Hf O Hf O Hf O O O Hf O Hf O O O O Hf O Hf O Hf Hf Hf O O O O O O O O O Hf O O O O O O Mo O Mo O O O Ti Mo O Mo O O O O O Mo O O O Ti Mo O O O", "tags": "111011110011111000011110100010110000011011011000010000010010110001100001212121212122212122111222111222212211211212212212111122111111212212212211111111111111111111111111111111", "positions_angstrom": [[2.667, 0.506, 13.0], [2.344, 7.636, 10.332], [2.228, 4.368, 9.836], [6.349, 4.383, 5.61], [7.039, 8.884, 9.234], [3.233, 7.273, 11.638], [3.597, 4.746, 13.042], [4.773, 7.384, 11.131], [3.03, 7.819, 5.963], [0.044, 4.913, 8.341], [10.092, 0.323, 9.767], [8.014, 4.224, 11.447], [8.325, 9.746, 11.485], [5.666, 5.02, 11.041], [1.831, 0.495, 11.606], [4.617, 9.996, 6.131], [5.6, 1.878, 5.617], [1.66, 4.864, 8.397], [2.139, 3.711, 7.365], [2.739, 5.872, 12.251], [7.42, 7.233, 11.204], [6.537, 3.693, 11.157], [2.466, 8.904, 9.313], [7.954, 4.515, 5.875], [6.044, 6.535, 10.64], [3.749, 8.804, 8.312], [10.024, 2.492, 7.296], [2.183, 3.877, 5.744], [6.424, 2.772, 9.843], [4.959, 3.397, 7.69], [0.394, 10.412, 12.107], [9.328, 3.272, 11.333], [3.728, 3.622, 5.314], [8.817, 10.15, 6.011], [9.662, 0.844, 5.279], [1.021, 2.878, 5.149], [1.15, 9.013, 8.309], [6.216, 2.758, 12.444], [6.256, 6.433, 9.039], [2.187, 6.271, 7.802], [10.279, 3.991, 12.405], [2.834, 3.078, 10.628], [5.723, 0.973, 8.089], [9.52, 8.317, 9.686], [2.492, 10.161, 10.359], [6.803, 7.678, 8.162], [1.872, 5.429, 5.335], [10.202, 9.527, 8.793], [5.679, 7.827, 6.993], [3.874, 2.228, 9.711], [5.149, 3.364, 6.062], [10.038, 2.383, 5.668], [9.385, 9.998, 7.512], [8.171, 4.303, 7.49], [5.798, 0.552, 6.507], [3.626, 3.515, 11.972], [9.48, 3.697, 8.238], [8.848, 3.365, 5.128], [9.008, 1.746, 11.778], [4.233, 8.568, 6.798], [8.089, 8.518, 10.456], [9.492, 3.144, 9.735], [7.244, 10.468, 6.128], [8.555, 5.945, 5.358], [9.135, 7.288, 6.077], [1.676, 2.03, 11.072], [5.232, 2.316, 8.847], [8.223, 7.359, 7.436], [0.26, 7.228, 6.255], [1.817, 6.752, 6.291], [8.934, 8.699, 5.276], [9.546, 0.308, 11.308], [0.932, 1.285, 24.435], [4.924, 4.824, 20.741], [3.526, 3.035, 23.35], [10.211, 8.47, 20.758], [8.774, 6.535, 23.327], [4.768, 9.649, 17.677], [2.41, 4.783, 23.055], [3.726, 6.472, 21.249], [7.655, 4.786, 23.042], [9.744, 4.831, 20.565], [4.897, 3.039, 24.824], [7.339, 10.029, 24.86], [6.191, 1.283, 24.446], [7.467, 0.6, 13.92], [3.527, 6.536, 23.348], [6.048, 6.097, 15.074], [8.772, 10.034, 23.326], [2.083, 3.032, 24.872], [8.675, 5.283, 19.031], [2.697, 1.772, 16.208], [9.271, 9.848, 15.707], [6.191, 4.784, 24.444], [10.141, 3.034, 24.802], [0.936, 4.782, 24.437], [8.718, 0.533, 18.836], [6.603, 8.691, 19.686], [9.805, 6.738, 13.336], [4.936, 1.291, 22.865], [4.937, 8.285, 22.864], [7.34, 6.535, 24.858], [2.082, 6.535, 24.864], [3.938, 9.883, 21.218], [7.656, 8.284, 23.04], [10.183, 1.288, 22.846], [7.51, 3.148, 17.049], [8.963, 3.049, 21.144], [10.184, 8.289, 22.847], [9.408, 8.071, 18.931], [3.884, 3.09, 21.219], [6.193, 8.282, 24.442], [7.567, 6.907, 18.854], [7.339, 3.036, 24.86], [0.935, 8.286, 24.435], [1.472, 7.553, 20.442], [3.524, 10.038, 23.347], [4.895, 10.038, 24.819], [3.792, 7.785, 19.097], [2.081, 10.035, 24.868], [3.459, 8.228, 17.079], [4.99, 4.484, 16.07], [4.333, 1.234, 20.592], [6.622, 5.832, 17.333], [10.142, 6.536, 24.802], [4.896, 6.536, 24.824], [6.129, 3.845, 19.385], [4.948, 8.135, 20.691], [0.708, 10.29, 20.27], [7.267, 9.539, 15.346], [6.029, 1.067, 19.762], [4.52, 0.663, 16.42], [8.773, 3.036, 23.327], [9.588, 1.204, 20.492], [2.408, 1.287, 23.052], [10.184, 4.783, 22.849], [0.006, 4.806, 15.121], [2.411, 8.288, 23.054], [4.934, 4.789, 22.864], [8.876, 9.946, 21.271], [10.14, 10.04, 24.801], [7.655, 1.284, 23.049], [3.102, 0.996, 19.032], [6.926, 10.331, 18.519], [4.891, 1.988, 14.692], [9.143, 6.662, 21.204], [3.709, 5.115, 19.159], [4.753, 2.574, 17.366], [5.262, 10.035, 14.744], [3.128, 8.298, 12.898], [3.3, 3.466, 16.059], [5.11, 0.131, 12.345], [9.497, 5.142, 13.811], [4.515, 7.178, 15.957], [2.993, 9.658, 15.636], [6.602, 0.541, 16.659], [1.374, 0.679, 18.787], [5.904, 1.248, 13.4], [2.862, 4.122, 14.379], [2.33, 6.313, 19.394], [7.761, 5.067, 14.448], [10.281, 7.431, 16.349], [6.934, 7.794, 14.602], [6.218, 6.37, 20.359], [2.275, 4.276, 17.085], [6.15, 3.936, 17.59], [0.432, 2.102, 19.238], [1.099, 5.034, 19.865], [4.963, 5.421, 13.551], [3.576, 9.711, 13.853], [9.812, 8.838, 17.102], [1.93, 6.861, 17.771], [7.719, 8.6, 17.258], [0.866, 9.709, 17.608]]}, "structure_after_r2SCAN": {"cell_angstrom": [10.5, 10.5, 30.0], "elements": "O O O O O Si Si O O O O O O O Si O O Si O O O Si Si Si Si O O Si O O O Si O Si O O O O O O O Si O O O Si O Si O O Si Si O O Si O Si O O Si Si O O O Si O Si O O Si O Si Hf Hf Hf Hf Hf O O O O Hf O O Hf O Hf Hf Hf O O O O Hf O Hf O O O O O O O O O O O O O O O Hf Hf O Hf O Hf O O O Hf O Hf O O O O Hf O Hf O Hf Hf Hf O O O O O O O O O Hf O O O O O O Mo O Mo O O O Ti Mo O Mo O O O O O Mo O O O Ti Mo O O O", "tags": "111011110011111000011110100010110000011011011000010000010010110001100001212121212122212122111222111222212211211212212212111122111111212212212211111111111111111111111111111111", "positions_angstrom": [[2.726, 0.507, 12.99], [2.346, 7.619, 10.324], [2.251, 4.368, 9.831], [6.349, 4.383, 5.61], [7.036, 8.889, 9.228], [3.24, 7.253, 11.626], [3.629, 4.739, 13.073], [4.778, 7.344, 11.122], [3.03, 7.819, 5.963], [0.044, 4.913, 8.341], [10.114, 0.329, 9.757], [8.044, 4.184, 11.508], [8.343, 9.777, 11.46], [5.722, 4.997, 11.064], [1.876, 0.492, 11.605], [4.617, 9.996, 6.131], [5.6, 1.878, 5.617], [1.66, 4.864, 8.397], [2.139, 3.711, 7.365], [2.762, 5.874, 12.298], [7.427, 7.25, 11.208], [6.58, 3.655, 11.15], [2.466, 8.896, 9.312], [7.954, 4.515, 5.875], [6.066, 6.515, 10.647], [3.749, 8.804, 8.312], [10.024, 2.492, 7.296], [2.183, 3.877, 5.744], [6.497, 2.809, 9.781], [4.959, 3.397, 7.69], [0.44, 10.392, 12.092], [9.383, 3.281, 11.34], [3.728, 3.622, 5.314], [8.817, 10.15, 6.011], [9.662, 0.844, 5.279], [1.021, 2.878, 5.149], [1.15, 9.013, 8.309], [6.233, 2.614, 12.343], [6.274, 6.428, 9.044], [2.187, 6.271, 7.802], [10.348, 4.036, 12.377], [2.867, 3.086, 10.634], [5.723, 0.973, 8.089], [9.52, 8.322, 9.687], [2.521, 10.151, 10.356], [6.803, 7.678, 8.162], [1.872, 5.429, 5.335], [10.202, 9.527, 8.793], [5.679, 7.827, 6.993], [3.936, 2.241, 9.747], [5.149, 3.364, 6.062], [10.038, 2.383, 5.668], [9.385, 9.998, 7.512], [8.171, 4.303, 7.49], [5.798, 0.552, 6.507], [3.648, 3.533, 11.978], [9.48, 3.697, 8.238], [8.848, 3.365, 5.128], [9.099, 1.755, 11.8], [4.233, 8.568, 6.798], [8.089, 8.533, 10.452], [9.498, 3.155, 9.739], [7.244, 10.468, 6.128], [8.555, 5.945, 5.358], [9.135, 7.288, 6.077], [1.712, 2.025, 11.062], [5.266, 2.327, 8.845], [8.223, 7.359, 7.436], [0.26, 7.228, 6.255], [1.817, 6.752, 6.291], [8.934, 8.699, 5.276], [9.594, 0.312, 11.303], [1.038, 0.996, 24.446], [5.009, 4.567, 20.732], [3.632, 2.746, 23.361], [10.318, 8.18, 20.774], [8.88, 6.246, 23.338], [4.795, 9.589, 17.729], [2.516, 4.494, 23.066], [3.811, 6.205, 21.244], [7.761, 4.497, 23.053], [9.858, 4.54, 20.547], [5.003, 2.75, 24.834], [7.445, 9.74, 24.871], [6.297, 0.994, 24.457], [7.596, 0.511, 13.9], [3.633, 6.248, 23.358], [6.128, 6.021, 15.106], [8.878, 9.746, 23.337], [2.189, 2.743, 24.882], [8.764, 5.029, 19.049], [2.834, 1.65, 16.114], [9.405, 9.738, 15.777], [6.298, 4.496, 24.454], [10.247, 2.745, 24.813], [1.042, 4.493, 24.448], [8.843, 0.202, 18.835], [6.672, 8.44, 19.67], [9.855, 6.744, 13.435], [5.042, 1.002, 22.876], [5.043, 7.996, 22.874], [7.446, 6.246, 24.869], [2.188, 6.246, 24.875], [4.051, 9.612, 21.229], [7.762, 7.995, 23.05], [10.289, 0.999, 22.856], [7.561, 2.981, 16.976], [9.046, 2.775, 21.164], [10.29, 8.0, 22.858], [9.493, 7.824, 18.948], [4.011, 2.827, 21.229], [6.299, 7.993, 24.453], [7.67, 6.67, 18.868], [7.446, 2.747, 24.871], [1.041, 7.997, 24.446], [1.606, 7.371, 20.397], [3.631, 9.749, 23.357], [5.002, 9.749, 24.829], [3.922, 7.576, 19.076], [2.187, 9.746, 24.878], [3.513, 8.143, 17.101], [5.034, 4.4, 16.096], [4.482, 0.967, 20.643], [6.735, 5.666, 17.323], [10.248, 6.247, 24.812], [5.002, 6.247, 24.834], [6.241, 3.628, 19.36], [5.044, 7.867, 20.694], [0.798, 10.055, 20.37], [7.409, 9.451, 15.333], [6.186, 0.844, 19.819], [4.637, 0.538, 16.383], [8.879, 2.746, 23.338], [9.64, 0.921, 20.522], [2.514, 0.998, 23.063], [10.29, 4.494, 22.86], [0.06, 4.761, 15.141], [2.517, 7.999, 23.065], [5.04, 4.5, 22.875], [8.96, 9.643, 21.283], [10.246, 9.752, 24.811], [7.761, 0.995, 23.06], [3.173, 0.852, 19.137], [7.003, 10.096, 18.523], [5.061, 1.917, 14.67], [9.287, 6.368, 21.217], [3.823, 4.895, 19.131], [4.826, 2.438, 17.34], [5.401, 9.968, 14.718], [3.134, 8.31, 12.856], [3.371, 3.359, 16.048], [5.154, -0.009, 12.372], [9.565, 5.123, 13.83], [4.636, 7.12, 16.032], [3.147, 9.576, 15.594], [6.712, 0.374, 16.683], [1.468, 0.449, 18.91], [6.015, 1.129, 13.38], [2.912, 4.082, 14.399], [2.444, 6.106, 19.354], [7.829, 4.999, 14.456], [10.359, 7.311, 16.369], [7.012, 7.71, 14.618], [6.318, 6.114, 20.377], [2.307, 4.082, 17.099], [6.224, 3.773, 17.569], [0.477, 1.865, 19.304], [1.206, 4.844, 19.847], [5.003, 5.397, 13.584], [3.68, 9.699, 13.789], [9.907, 8.701, 17.16], [2.055, 6.672, 17.736], [7.823, 8.444, 17.256], [1.022, 9.495, 17.682]]}, "run_times": ["melt and quench of 2 cells with the learned potential PET-MAD, 64 runs (174 atoms): 2,381 to 6,620 s each on 4 vCPUs (AMD EPYC, Intel Xeon).", "r²SCAN relaxation, 127 runs (174 atoms): 99 to 1,526 s each on 16 vCPUs (AMD EPYC, Intel Xeon).", "HSE06 single point, 4 runs (174 atoms): 614 to 946 s each on 16 vCPUs (AMD EPYC, Intel Xeon)."]}